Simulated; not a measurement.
{"formula": "In2SeS2", "space_group": "I4_1md", "property": "pair of antisites", "of": {"defect": "S and Se on each other's sites", "charge": 0}, "method": {"name": "r²SCAN+rVV10 supercell, relaxed in a fixed cell", "program": "dft", "known_error": "It wasn't checked against measurement; in our tests larger cells changed it by up to 0.52 eV, and may change it by more where the two atoms aren't neighbours or leave their sites."}, "notes": ["Two nearby atoms of unlike elements, from among S and Se, were exchanged in a supercell of 60 atoms that repeats every 12.9 Å, and all atoms were relaxed in the fixed cell.", "Only the neutral defect was calculated, though in a crystal with a gap a charged one may cost less.", "The remaining notes are on the crystal's structure and ground state.", "The gap in r²SCAN+rVV10 is typically 20 to 30% too narrow, by our tests."], "structure": {"cell": {"a": 7.324, "c": 11.245}, "sites": [["In", "8b", 0, 0.234, 0], ["Se", "4a", 0, 0, 0.6066], ["S", "8b", 0, 0.2499, 0.2194]], "relaxed_in": "r²SCAN+rVV10", "starting_structure": "a calculated one, made by putting other elements into a structure from the Materials Project or the Crystallography Open Database and relaxing it with the learned potential PET-OMat"}, "values": {"energy_to_exchange_two_nearby_atoms_eV": 0.14}, "ground_state": {"method": "r²SCAN+rVV10", "program": "dft", "energy_above_hull_meV_per_atom": 70, "magnetic_order": "none"}, "notes_on_the_results": {"notes": ["The cheapest pair is S–Se (4.29 Å), whose exchange takes 0.14 eV.", "The mean distance to the atoms that were nearest to each site goes from 2.51 to 2.62 Å with Se on S's site (3 In) and from 2.53 to 2.41 Å with S on Se's site (2 In).", "The crystal's gap in r²SCAN+rVV10 is 2.11 eV, and the swap leaves no level deep in it, and no free electrons or holes.", "A learned potential (PET-OMat) gave DFT its first guesses, and found no other low minimum by pushing the atoms around this pair, leaving aside any in which it goes back. Also relaxed: S–Se (4.37 Å), at the same energy; S–Se (4.72 Å), at the same energy; S–Se (4.47 Å), at the same energy. The relaxation kept any symmetry that the pair has, which may be all that stops its atoms from going back."]}, "run_times": {"this_property": ["The learned potential PET-OMat, relaxations of a supercell with an antisite pair (60 atoms, 4 defect positions): 42 s on 16 vCPUs (AMD EPYC).", "r²SCAN+rVV10 relaxation in a fixed cell, 5 runs (60 atoms, 8 k-points): from 49 s (4 steps) to 57 s (5 steps) on 16 vCPUs (AMD EPYC), summing to 4.4 min.", "r²SCAN+rVV10 single point, 12 runs (60 atoms): from 37 s (12 k-points) to 78 s (8 k-points, spin-polarised) on 16 vCPUs (AMD EPYC), summing to 11 min.", "r²SCAN+rVV10 single point, 2 runs (10 atoms): 17 s (48 k-points) and 18 s (72 k-points) on 4 vCPUs (AMD EPYC).", "Together these used 4.4 vCPU-hours.", "Its runs, timed or not, include those on the perfect crystal."]}}